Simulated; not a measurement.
{"formula": "YMo2SbO9", "space_group": "C2/c", "property": "dielectric response", "method": {"name": "r²SCAN perturbation theory, at 0 K", "program": "dft", "known_error": "In our tests against measurements, in r²SCAN, electronic permittivities under 5, in transition metals' compounds, were typically 10% off (4 crystals), and static ones under 20 were 4% off (85, mostly measured at room temperature)."}, "notes": ["The indices and the reflectance, at normal incidence, hold well below the gap and above the vibrations, and the polarisability is by Clausius and Mossotti's relation. A single permittivity is a mean over directions, and the single index and the reflectance follow from the mean electronic permittivity. The principal indices are listed lowest first, and the birefringence is their spread.", "Tensors have x along a and y in the plane of a and b, and a Born tensor is that of the atom at its site's listed position, with a row for each direction of the field. An element's sites are numbered in the structure's order.", "The listed frequencies are harmonic, at Γ and transverse, with each degenerate set given once. Stability away from Γ wasn't calculated.", "The values leave out spin–orbit coupling.", "The remaining notes are on the crystal's structure and ground state.", "In a wide-gap oxide of Ti, V, Nb, Ta, Mo or W, the gap in r²SCAN is typically 0 to 15% below the measured edge of absorption, by our tests."], "values": {"static_permittivity": 11.1, "electronic_permittivity": 3.74, "ionic_permittivity": 7.32, "refractive_index": 1.93, "principal_refractive_indices": [1.91, 1.922, 1.971], "birefringence": 0.061, "reflectance_below_the_gap": 0.101, "electronic_polarisability_Å3_per_formula_unit": 23.1, "static_permittivity_tensor": [[13.2, 0, -1.26], [0, 10.4, 0], [-1.26, 0, 9.58]], "electronic_permittivity_tensor": [[3.86, 0, -0.08], [0, 3.7, 0], [-0.08, 0, 3.68]], "born_charges_e": [{"site": "Y1", "mean": 5.39, "tensor": [[5.52, 0, 0.07], [0, 4.92, 0], [-0.71, 0, 5.72]]}, {"site": "Y2", "mean": 4.75, "tensor": [[4.58, 0, 0.74], [0, 5.05, 0], [-0.05, 0, 4.6]]}, {"site": "Mo1", "mean": 4.26, "tensor": [[4.54, -0.32, -0.23], [0, 4.24, 0.25], [-0.32, -0.02, 4.02]]}, {"site": "Mo2", "mean": 4.05, "tensor": [[3.74, -0.45, -0.12], [-0.11, 4.34, 0.31], [-0.14, -0.21, 4.07]]}, {"site": "Sb", "mean": 3.68, "tensor": [[4.44, 0.91, -0.37], [1.15, 3.25, 0.1], [0.24, -0.03, 3.35]]}, {"site": "O1", "mean": -2.14, "tensor": [[-3.17, 0.07, 0.12], [-1.01, -1.61, 0.73], [-0.22, 0.9, -1.65]]}, {"site": "O2", "mean": -1.59, "tensor": [[-0.8, -0.29, -0.27], [-0.19, -2.25, -1.24], [-0.1, -1.21, -1.73]]}, {"site": "O3", "mean": -1.79, "tensor": [[-0.85, 0.53, -0.39], [0.33, -2.81, 1.25], [-0.28, 1.31, -1.71]]}, {"site": "O4", "mean": -1.6, "tensor": [[-2.56, -1.05, -0.33], [-1.07, -1.49, -0.25], [-0.11, -0.15, -0.75]]}, {"site": "O5", "mean": -1.98, "tensor": [[-2.49, -0.07, 1.34], [-0.11, -0.93, 0.26], [1.35, 0.16, -2.51]]}, {"site": "O6", "mean": -1.81, "tensor": [[-0.85, -0.06, -0.25], [-0.08, -0.96, -0.7], [-0.37, -0.61, -3.62]]}, {"site": "O7", "mean": -1.76, "tensor": [[-2.24, 1.3, 0.51], [1.06, -2.01, -0.68], [0.39, -0.61, -1.05]]}, {"site": "O8", "mean": -2.31, "tensor": [[-4.12, 1.04, -0.36], [0.54, -1.54, -0.46], [-0.18, -0.6, -1.26]]}, {"site": "O9", "mean": -2.07, "tensor": [[-0.7, 0.28, -0.05], [-0.04, -3.2, 1.76], [0.11, 2.03, -2.31]]}], "infrared_active_frequencies_cm-1": [62, 64, 66, 77, 78, 82, 97, 100, 102, 108, 110, 116, 123, 127, 129, 138, 145, 159, 168, 171, 173, 176, 182, 192, 194, 196, 209, 210, 224, 231, 239, 240, 253, 261, 275, 278, 289, 299, 301, 304, 305, 309, 309, 325, 336, 338, 343, 346, 359, 362, 365, 376, 390, 398, 404, 480, 485, 574, 583, 752, 767, 808, 824, 840, 840, 854, 857, 883, 883, 897, 949, 953, 966, 970, 995], "permittivity_that_each_adds": [0.02, 0.0, 0.01, 0.05, 0.21, 0.21, 0.2, 0.24, 0.05, 0.0, 0.23, 0.11, 0.07, 0.03, 0.16, 0.24, 0.0, 0.21, 0.03, 0.41, 0.22, 0.74, 0.36, 0.03, 0.25, 0.15, 0.23, 0.31, 0.0, 0.03, 0.21, 0.04, 0.07, 0.07, 0.01, 0.02, 0.09, 0.0, 0.01, 0.13, 0.12, 0.08, 0.01, 0.01, 0.04, 0.01, 0.0, 0.01, 0.01, 0.0, 0.01, 0.01, 0.0, 0.23, 0.07, 0.08, 0.09, 0.25, 0.0, 0.12, 0.06, 0.01, 0.02, 0.17, 0.0, 0.01, 0.11, 0.08, 0.0, 0.18, 0.02, 0.0, 0.0, 0.0, 0.0], "other_optical_frequencies_cm-1": [59, 59, 68, 77, 79, 83, 88, 91, 93, 95, 101, 112, 114, 117, 117, 126, 129, 142, 149, 149, 161, 170, 176, 177, 183, 189, 189, 196, 200, 206, 214, 231, 233, 235, 240, 249, 251, 260, 271, 274, 286, 304, 304, 308, 322, 323, 332, 341, 344, 349, 351, 365, 366, 373, 378, 384, 414, 416, 518, 522, 622, 625, 750, 754, 808, 819, 841, 847, 856, 857, 861, 878, 883, 929, 949, 962, 970, 989], "highest_polar_longitudinal_frequency_cm-1": 996}, "structure": {"cell": {"a": 12.914, "b": 14.119, "c": 10.712, "beta": 123.86}, "sites": [["Y", "4e", 0, 0.1258, 0.25], ["Y", "4e", 0, 0.6714, 0.25], ["Mo", "8f", 0.1533, 0.1067, 0.0267], ["Mo", "8f", 0.2464, 0.1879, 0.6957], ["Sb", "8f", 0.135, 0.4822, 0.5343], ["O", "8f", 0.0182, 0.4416, 0.6011], ["O", "8f", 0.0806, 0.0147, 0.899], ["O", "8f", 0.0831, 0.2141, 0.9341], ["O", "8f", 0.1176, 0.263, 0.2729], ["O", "8f", 0.1343, 0.0883, 0.176], ["O", "8f", 0.1402, 0.1648, 0.5046], ["O", "8f", 0.1791, 0.269, 0.7549], ["O", "8f", 0.1876, 0.4085, 0.9231], ["O", "8f", 0.2133, 0.4232, 0.2013]], "relaxed_in": "r²SCAN", "starting_structure": "a calculated one from the Materials Project"}, "ground_state": {"method": "r²SCAN", "program": "dft", "energy_above_hull_meV_per_atom": 0, "magnetic_order": "none"}, "notes_on_the_results": {"notes": ["Of the 7.32 that the ions add to the mean permittivity, 0.74 comes from the vibration at 176 cm⁻¹ (kinetic energy 56% Y and 28% O). The lowest vibration that adds 0.1 or more is at 78 cm⁻¹ (35% Sb, 31% O and 27% Mo), and adds 0.21. The polar vibrations' mean frequency, weighted by what each adds and taken over inverse squares, is 161 cm⁻¹. That leaves out those under 78 cm⁻¹, which together add only 0.08.", "The lowest optical vibration's kinetic energy is 77% O and 12% Mo, and the highest one's 85% O and 15% Mo.", "The structure's symmetry forbids piezoelectricity."]}, "run_times": {"this_property": ["r²SCAN DFPT Γ-point phonons, permittivity and Born charges with their ground state (52 atoms, 18 k-points, further k-points of its own for the field's response): 5.3 min on 16 vCPUs (AMD EPYC)."]}}